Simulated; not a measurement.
{"formula": "HfPdCuAl", "space_group": "F-43m", "property": "plasma frequency and Fermi velocity", "method": {"name": "r²SCAN", "program": "The DFT code and BoltzTraP2 26.3.1", "known_error": "In our tests on 28 metals, its plasma frequencies missed the measured ones by 13% in the median and were mostly too high, most of all in the magnets Fe and FeSn, at 1.7 and 2.6 times the measured."}, "notes": ["BoltzTraP2 interpolated the bands from 120 irreducible k-points. The sums over the Fermi surface are at 300 K, without spin–orbit coupling. The plasma frequency is Drude's, unscreened. All electrons are taken to have one mean free path λ, which isn't calculated. Correlations that make electrons heavier are left out."], "structure": {"cell": {"a": 6.285}, "sites": [["Hf", "4a", 0, 0, 0], ["Pd", "4c", 0.25, 0.25, 0.25], ["Cu", "4d", 0.75, 0.75, 0.75], ["Al", "4b", 0.5, 0.5, 0.5]], "relaxed_in": "r²SCAN", "starting_structure": "a calculated one from the Alexandria database"}, "values": {"plasma_frequency_eV": 4.28, "rms_fermi_velocity_1e5_m_per_s": 5.53, "resistivity_times_mean_free_path_1e-16_ohm_m2": 15.4}, "ground_state": {"method": "r²SCAN", "program": "dft", "energy_above_hull_meV_per_atom": 15, "magnetic_order": "none"}, "notes_on_the_results": {"notes": ["On their own k-mesh, these sums have 0.36 states per eV and atom at the Fermi level."]}, "run_times": {"this_property": ["r²SCAN single point with band energies, 3 runs (4 atoms, 9×9×9 k-mesh): from 9 s (bands at 56 k-points) to 15 s (bands at 320 k-points) on 4 vCPUs, summing to 36 s.", "BoltzTraP2, band interpolation and Boltzmann transport, 2 runs (4 atoms, 3 bands): 9 s (120 irreducible k-points) and 11 s (56 irreducible k-points) on 4 vCPUs (AMD EPYC).", "Together these used 3.7 vCPU-minutes."]}}